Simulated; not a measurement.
{"series": "The residual resistivity of Ru (hcp) with B between the sites", "what_changes": "their number", "about": "These values are gathered from the members' own records, and the series may have further members that aren't given here. A pair of members is compared in the methods that have both. The methods disagree on it if two put it in opposite orders, each by more than any stated margin, and it's otherwise too close to tell if one is within that margin. Signs are counted likewise. A percentage is null where the mean size is within the margin. Agreement between methods doesn't show that they're right.", "quantities": [{"quantity": "the residual resistivity, in µΩ·cm", "methods_and_checks": ["The Kubo–Greenwood formula on plane-wave DFT in VASP, with our own extrapolation from an added scattering rate η to none, in three random supercells of about 200 sites, with their atoms at rest after relaxations by a learned potential and then PBEsol. That potential alone chose the place between the sites. The cells' scatter leaves a value unsure by several per cent or more, in all the methods alike, so close members' order is unsure. We didn't calculate whether a crystal would hold so much disorder. We compared about 680 of our results with about 3 defects for each 100 sites, in PBEsol, with the dilute limit by another method and program, which they needn't match exactly. In hosts with ample carriers, about 530 defects with no spin gave a median of 0.99 times that limit, with four fifths between 0.78 and 1.22 times, and all between 0.3 and 2.5. Another 70 weak scatterers, whose limit is under 5 µΩ·cm, gave 0.8 to 2.3 times, and 34 that were run with spin 0.2 to 1.9. In semimetals and other hosts with few carriers, 46 gave 0.1 to 3.3 times. That leaves out the cases that we call unresolved and ten whose guests lay in another place, and no larger amount was compared. The functionals share these errors, so their spread is no bound on them. This method narrowly passed its lab check on crystals. r²SCAN (or PBEsol, for three with moments) was off by a factor of 1.32 on average, where our limit for passing is 1.35, against the measured residual resistivities of 21 crystals with 2 to 26% of vacancies or solutes. It gave 0.6 to 1.3 times the measured value, but 3.5 times for one nitride whose perfect crystal is unstable. It put in the right order all ten pairs that differ only in amount, and whose measured values differ by over 20%. None had interstitials or exchanged atoms, and none was of NiAl, TiN, Ru, Mo, Rh or Ir."], "members": [{"member": "3.1 for each 100 of all its sites", "r²SCAN": 8.1, "PBEsol": 8.0, "LDA": 8.0}, {"member": "6.2 for each 100 of all its sites", "r²SCAN": 17.9, "PBEsol": 17.9, "LDA": 17.8}, {"member": "12.0 for each 100 of all its sites", "r²SCAN": 39.4, "PBEsol": 39.0, "LDA": 38.9}], "agreement": {"margin": 2.0, "all methods": {"on_each_member's_sign": {"agree": 3, "disagree": 0}, "on_each_pair's_order": {"agree": 3, "disagree": 0}}, "PBEsol against r²SCAN": {"on_each_member's_sign": {"agree": 3, "disagree": 0}, "on_each_pair's_order": {"agree": 3, "disagree": 0}, "mean_difference": -0.167, "mean_absolute_difference_as_percent_of_the_mean_size": 0.8, "mean_absolute_difference_in_changes_between_members_as_percent_of_their_mean_size": 1.3}, "LDA against r²SCAN": {"on_each_member's_sign": {"agree": 3, "disagree": 0}, "on_each_pair's_order": {"agree": 3, "disagree": 0}, "mean_difference": -0.233, "mean_absolute_difference_as_percent_of_the_mean_size": 1.1, "mean_absolute_difference_in_changes_between_members_as_percent_of_their_mean_size": 1.3}}}]}